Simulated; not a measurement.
{"formula": "Hf3O3N2", "space_group": "Cm", "property": "point defect", "of": {"defect": "S on N's site", "site": ["N", "2a", 0.6225, 0, 0.6931]}, "method": {"name": "r²SCAN supercell at one k-point, searched from several starting structures in PBEsol, relaxed in VASP, given its energies by single points in our DFT code, corrected for its size, and set against HSE06's band edges", "program": "VASP 6.6.1 for the supercells' structures, with our DFT code for their energies, our DFT code for the band edges and the permittivity, and pydefect 0.10.1 for the correction", "known_error": "Twenty donors' levels were 0.15 eV from measured ones on average, but the seven deeper than 0.1 eV were 0.4 off and the worst 1.4; formation energies were 0.5 eV off for Schottky and Frenkel pairs, nearly all in halides, and a like calculation of neutral oxygen vacancies was 0.8 eV off. All those tests but the oxygen vacancies' had VASP's energies for the supercells, and not our DFT code's. The cells weren't relaxed again in our DFT code, which would usually change the energies only slightly. A capture's relaxation and emission peak are more sensitive to that."}, "notes": ["The remaining notes are on the crystal's structure and ground state.", "The gap in r²SCAN is typically 20 to 30% too narrow, by our tests."], "caution": "The crystal's structure or ground state is in some doubt; see the notes after the results.", "structure": {"cell": {"a": 10.465, "b": 4.037, "c": 10.541, "beta": 90.37}, "sites": [["Hf", "2a", 0, 0, 0], ["Hf", "2a", 0.0023, 0, 0.378], ["Hf", "2a", 0.0527, 0, 0.6809], ["Hf", "2a", 0.6686, 0, 0.1891], ["Hf", "2a", 0.7135, 0, 0.5004], ["Hf", "2a", 0.7164, 0, 0.8716], ["O", "2a", 0.1076, 0, 0.1846], ["O", "2a", 0.1689, 0, 0.866], ["O", "2a", 0.8147, 0, 0.3211], ["O", "2a", 0.8191, 0, 0.0563], ["O", "2a", 0.9043, 0, 0.5531], ["O", "2a", 0.9083, 0, 0.8248], ["N", "2a", 0.1591, 0, 0.5114], ["N", "2a", 0.5565, 0, 0.3553], ["N", "2a", 0.5621, 0, 0.0102], ["N", "2a", 0.6225, 0, 0.6931]], "relaxed_in": "r²SCAN", "starting_structure": "a calculated one from the Alexandria database"}, "values": {"host_band_gap_eV": 4.43, "stable_charges": [1, -2], "transition_levels": [{"charges": "+1/-2", "above_valence_band_eV": 3.8, "below_conduction_band_eV": 0.63}], "formation_energy_with_fermi_level_at_valence_band_top_eV": {"+1": -0.41, "0": 3.5, "-1": 7.51, "-2": 10.99, "-3": 15.45}, "formation_energy_with_fermi_level_in_mid_gap_eV": 1.8, "growth_for_these_energies": {"favours_the_defect": "most", "chemical_potentials_from_elements_at_0_K_eV": {"S": -2.31, "N": -1.79}, "in_equilibrium_with": ["solid HfO₂ from the Materials Project", "solid HfN from OQMD", "solid Hf₂N₂S (structure by analogy)"]}, "unpaired_electrons": {"+1": 0, "-2": 1}, "capture_of_a_carrier": {"charge_before": -2, "captures": "hole", "zero_phonon_line_eV": 3.48, "relaxation_energy_eV": null, "mean_phonon_energy_meV": null, "huang_rhys_factor": null, "classical_barrier_to_nonradiative_capture_eV": null, "emission_peak_if_radiative_eV": null, "emission_width_at_300_K_eV": null}}, "ground_state": {"method": "r²SCAN", "program": "our DFT code", "energy_above_hull_meV_per_atom": 20, "magnetic_order": "none"}, "notes_on_the_results": {"notes": ["Charges from +1 to −3 were calculated, in a supercell of 80 atoms whose images lie 10.5 Å apart. There, at one mean-value k-point, away from Γ, VASP relaxed 21 defect structures with PBEsol, and then, with r²SCAN, the best at each charge that the defect held. A relaxation stops, often at its first step in the second functional, once it is predicted to gain under 4 meV more in the first or 8 meV in the second, and that gain is counted. One that runs out of steps may have up to 50 meV left. The size correction (after Kumagai and Oba) uses a static permittivity of 12 to 22 by axis. Of three sites it is on the one that is lowest at a charge of +1, by 0.12 and 0.43 eV in PBEsol. Its other charges were started only there, and on another site its levels may differ. Of the four sites that N has, only three were calculated.", "Aligned by the mean electrostatic potential, HSE06's valence-band top lies 0.47 eV below r²SCAN's, and its conduction-band bottom 0.34 eV above r²SCAN's, whose gap is 3.62 eV with the supercell's settings. These values leave out spin–orbit coupling, which narrows the ground state's gap by 0.03 eV. Unless it is said below, a deep level stays put while those edges move, so its depth changes by that edge's shift.", "The formation energies and levels are from single points in our DFT code with r²SCAN, at the same k-point, on the structures that VASP relaxed: the perfect cell's and the defect's at charges of +1, 0, −1, −2 and −3, and also as the trapped electron distorts it. The elements' energies are our DFT code's too, as the chemical potentials are. The structures, the spins, the orbitals that decide which states count and the relaxation that follows a capture are VASP's. So are r²SCAN's own gap and band edges above, and the energy by which the perfect crystal traps a carrier, which therefore compares only roughly with the energies here.", "The level (+1/−2) takes more than one electron at once (negative U), and there the charge 0 lies 0.12 eV higher and −1 lies 0.32 eV higher.", "At a charge of +1, it has 4 Hf at 2.41 to 2.59 Å, 2 O at 2.87 Å and 2 N at 2.93 Å, where N had 4 Hf at 2.12 to 2.25 Å, 2 O at 2.76 Å and 2 N at 2.81 Å, and lies 0.5 Å off the site. At a charge of −2, with one unpaired electron and 79% of the atoms' spin on three Hf, it has 3 Hf at 2.53 to 2.80 Å, 2 O at 2.77 Å and 1 N at 2.88 Å, where N had 4 Hf at 2.12 to 2.25 Å (of which 1 Hf is now 4.01 Å away), and lies 2.0 Å off the site.", "At a charge of −3 it or the atoms near it can rearrange, but the best such structure that was found misses being stable by 0.03 eV where it comes nearest: it has 3 Hf at 2.40 to 2.71 Å and 2 O at 2.88 Å, where N had 4 Hf at 2.12 to 2.25 Å (of which 1 Hf is now 3.00 Å away), and lies 1.5 Å off the site.", "These energies put the crystal 1 meV per atom above its competing phases of other formulas, which is within the functional's error, so it is taken as level with them, which narrows the chemical potentials' range or fixes them.", "At a charge of −2 the defect can capture a hole from the valence-band top, which frees 3.48 eV. The energy that the atoms then give to phonons is too sensitive to the small forces that were left on the initial structure, so it isn't given, and nor is what follows from it. Any error in HSE06's gap passes into these energies. This capture is at the level (−1/−2), 3.48 eV above the valence-band top and 0.95 eV below the conduction-band bottom. That isn't among the levels above, since the state at a charge of −1 misses being stable by 0.32 eV where it comes nearest. In that state, with two unpaired electrons and 54% of the atoms' spin on two Hf, it has 4 Hf at 2.37 to 2.82 Å, where N had 4 Hf at 2.12 to 2.25 Å, and lies 1.1 Å off the site. The hole is taken from its band's edge, though by this method it first traps itself in this crystal, by perhaps 0.27 eV, which would lower the zero-phonon line by as much.", "N₂ and O₂ are taken as no richer than at 1000 K and 1 bar, and all else is at 0 K. With the Fermi level less than 0.41 eV above the valence-band top its energy is below zero, so it would form until it had pushed the Fermi level back.", "Each charge's spin was chosen in PBEsol, at a k-point that splits degenerate levels, so a higher one may be the true one. At a charge of −2 it has moved so far that it is really an interstitial beside a vacancy. Only the nearest neighbours are listed, so longer bonds may be left out. HSE06 often makes so wide a gap too narrow, by a few tenths of an eV or, in the widest, by over 2 eV, so levels may lie further from one edge or both than is given, and one just inside the true gap may be missed. The edges' error also passes into the formation energies of charged states, and of those with a shallow or localised carrier.", "The remaining notes are on the crystal's structure and ground state.", "The crystal lies 20 meV per atom above another structure of this formula, one from our own calculations in space group Cmc2_1."]}, "run_times": {"this_property": ["Our DFT code, r²SCAN single point, 8 runs: from 20 s (16 atoms, 48 k-points) to 4.3 min (80 atoms, 1 k-point, spin-polarised, charged cell) on 4 vCPUs, summing to 18 min.", "Our DFT code, HSE06 single point with band energies (16 atoms, 24 k-points, bands at 3 k-points): 87 s on 16 vCPUs (AMD EPYC).", "Our DFT code, r²SCAN single point with band energies, 2 runs (16 atoms, 98 k-points): 25 s (bands at 4 k-points) and 76 s (bands at 15 k-points) on 4 vCPUs.", "Our DFT code, r²SCAN DFPT Γ-point phonons, permittivity and Born charges with their ground state (16 atoms, 48 k-points, further k-points of its own for the field's response): 89 s on 16 vCPUs (AMD EPYC).", "pydefect, finite-size charge corrections, 32 runs: 1 to 4 s each on 4 vCPUs, summing to 68 s.", "Its runs, timed or not, include those on the perfect crystal, and any on an element, but not those behind its hull of competing phases."]}}